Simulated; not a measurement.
{"title": "GaCl₃(g) + H* → GaCl₂* + HCl(g), at a surface P atom on H-covered In₀.₅Ga₀.₅P(001)-2×2", "sort": "exchange with a surface group", "process": "epitaxy on In₀.₅Ga₀.₅P from the vapour, or its doping, pretreatment or contamination", "equation": "GaCl₃(g) + H* → GaCl₂* + HCl(g)", "surface": "H-covered In₀.₅Ga₀.₅P(001)-2×2: rows of P dimers. One atom of each dimer bears H. The site is a surface P atom. In the equation, * marks a group on the surface.", "molecules": ["gallium trichloride"], "series": [{"series": "exchange with a surface group, as the crystal changes (reaction: GaCl₃(g) + H* → GaCl₂* + HCl(g); face: (001)-2×2; cover of the other sites: H; at a surface P atom)", "what_changes": "the crystal", "here": "In₀.₅Ga₀.₅P"}, {"series": "exchange with a surface group, as the reaction changes (crystal: In₀.₅Ga₀.₅P; face: (001)-2×2; cover of the other sites: H; at a surface P atom)", "what_changes": "the reaction", "here": "GaCl₃(g) + H* → GaCl₂* + HCl(g)"}], "method": {"slab": "The slab has 7 atomic layers, and was built at the weighted mean of the r²SCAN+rVV10 lattice constants of GaP and InP. Its atoms are in one fixed random arrangement, apart from the site's, and other arrangements would give other values. Its lowest two layers are held, as is the underside's ending of H on three dangling bonds in four. The top's reconstruction and cover were chosen, and weren't tested against others. For this record DFT relaxed all but the 28 held atoms of the slab's 72 (Ga₁₂In₁₂P₃₂H₁₆), in a periodic cell of 11.32 by 11.32 Å at 90° (1.28 nm²) that is 25 Å high. Any DFT that went into making the slab beforehand, as for its lattice constants, was done in our DFT code, another plane-wave PAW code.", "dft": "Plane-wave PAW DFT in VASP 6.6.1, with a cutoff of 500 eV, a 2×2 mesh of k-points shifted from Γ by 0.5 and 0.5 of a step, Gaussian smearing of 0.02 eV and a dipole correction. Each gas is one molecule in a box, at the same cutoff. The PAW datasets are VASP's Cl_h, Ga_d, H_GW, In_d and P_h, whose projectors are applied in real space on slabs. Structures were converged on r²SCAN+rVV10's own forces, to 0.03 eV/Å unless a doubt says otherwise, by our optimiser, in which a learned potential only chooses the next point. Each energy is then a single point from a fresh start, with its total moment held at a whole number. Where a closed shell on a slab had orbitals that polarise easily, or a narrow gap, a start with opposed moments was tried too, and a triplet if that won, if the gap was narrow or, in r²SCAN+rVV10, if one atom had filled and empty levels close together. A molecule with a small gap was tried at other total moments. Other methods began from r²SCAN+rVV10's moments, and on a slab kept an open shell's total. The lowest state is given, and that search can miss a lower one. The values in HSE06-D3(BJ), rev-vdW-DF2 and RPBE are such single points on r²SCAN+rVV10's structures, and not those methods' own minima or saddles. RPBE has no dispersion term, so can put a state that dispersion binds, as it does a large adsorbed molecule, far too high. Short launches in RPBE start each run, seed its spins, and print the charges of r²SCAN+rVV10's orbitals, which they then hold still. Their energies and forces, of which VASP can warn, aren't used.", "search": "Paths were searched with the potential PET-MAD (PET-MAD-S 1.6, learned from r²SCAN without spin), with D3(BJ) added. From 1 choice of reacting atoms it relaxed 80 poses with the bonds half made, tried to climb from 16 of them to saddles, and drove the bonds from 10 other starts, and found 5 paths, repeats included. One of the lowest paths was then tried in DFT. A path, or another reaction altogether, may exist.", "zero_point_terms": "They are harmonic, from the vibrations of 9 atoms at and around the reacting bonds, with all the others held. Each is for r²SCAN+rVV10's own states, and needn't suit a method whose value is between others. DFT's are from central differences of 0.03 Å, which soften the turning of an X–H, so that a free H₂'s or HF's reads up to about 200i cm⁻¹. "}, "known_errors": ["This sort of step hasn't been checked against measurements. Where 17 of our saddles' energies from the gas were set against experiments, mostly for small molecules on silicon and metals, r²SCAN+rVV10 was off by 0.38 eV on average (70% of their mean size), and too low in 16. On the same structures the error was 0.30 eV (55%) in rev-vdW-DF2, 0.28 eV (51%) in RPBE. These checks, and any counts of repeated searches, are from calculations in our DFT code, another code. On our DFT code's structures for 81 cases, VASP's barriers and energies differed from that code's by a mean 0.016 eV in r²SCAN+rVV10 (1.4% of their mean size), by 0.009 eV or less in HSE06-D3(BJ) and RPBE (under 1%), and by 0.031 eV in rev-vdW-DF2 (3%). In the 38 quickest of 64 cases that were repeated whole, r²SCAN+rVV10's values differed by a median 0.013 eV (1%). But three of those searches ended with another path or site, and had values up to fourfold, or 1.5 eV, apart.", "In 94 random steps of this kind, a second search with two to four times the tries found a path more than 0.1 eV lower, or one with no barrier, in 6, where barriers averaged 1.0 eV. Six slower ones hadn't ended, and neither search can find a mechanism that wasn't among its routes.", "In our DFT code, a finer k-mesh moved barriers and reaction energies by under 0.01 eV on average (under 1%), and by 0.17 eV at most.", "Energies are electronic ones, extrapolated to no smearing, with no zero-point, thermal or entropy terms and no spin–orbit coupling. They hold for this slab and coverage, and the slab's size wasn't varied for this case."], "reacting_bonds": {"where_the_product's_search_began": "the molecule's Cl atom bonds to the surface group's H atom, and the rest of the molecule stays on the surface", "bonds_to_form": ["Cl74–H71"], "bonds_to_break": ["P4–H71"], "pairs_that_the_search_drew_together": ["Ga73–P4"], "bonds_free_to_break_or_stay": ["Ga73–Cl74"]}, "outcome": "No path for this step was found, so the barrier is unknown. One search ended thus: “It reacted in another way first.” The product is the lowest that a separate search with the potential found, relaxed by DFT.", "values": [{"quantity": "barrier", "definition": "No path was found.", "eV": null}, {"quantity": "adsorption energy", "definition": "The energy of the adsorbed complex less that of the reactants apart. It's negative where the gas binds, before it reacts. Only places near the reacting sites were searched.", "eV": {"r²SCAN+rVV10": -1.96, "HSE06-D3(BJ)": -2.15, "rev-vdW-DF2": -1.79, "RPBE": -0.74}, "agreement": "The slab's 3 methods with dispersion agree on the sign, and span 0.36 eV, or 18% of r²SCAN+rVV10's value. RPBE, without dispersion, has the same sign as r²SCAN+rVV10.", "zero_point_term_to_add_eV": {"r²SCAN+rVV10": 0.02}}, {"quantity": "reaction energy", "definition": "The energy of the products apart less that of the reactants apart. It's negative where the step releases energy.", "eV": {"r²SCAN+rVV10": -0.34, "HSE06-D3(BJ)": -0.51, "rev-vdW-DF2": -0.32, "RPBE": 0.2}, "agreement": "The slab's 3 methods with dispersion agree on the sign, and span 0.19 eV, or 56% of r²SCAN+rVV10's value. RPBE, without dispersion, has the opposite sign to r²SCAN+rVV10.", "zero_point_term_to_add_eV": {"r²SCAN+rVV10": -0.06}}], "notes": ["HSE06-D3(BJ)'s exact exchange is on VASP's coarser grid (PRECFOCK = Fast). "], "states": {"about": "All of these are r²SCAN+rVV10's, unless a key names another method. An atom's number is its place in the cell, and a bonded neighbour is any atom within about 1.3 times the sum of the covalent radii, which at a saddle can be a mere contact. Energies count from the surface before the step, with any arriving gas far away. Stiff vibrations are the harmonic ones above 1300 cm⁻¹, of the atoms around the reacting bonds alone. A slab's gap and edges are those of the whole thin slab at its k-points, surface states and underside included, so they aren't the material's own. Those points omit Γ, so they can overstate even the slab's gap, and serve only to compare states. Where a molecule has no bound empty level, its LUMO is a state of its box. The dipole is the whole cell's, and is positive where its positive end is on top. Bader's charges are left out where their basins were doubtful, and on a slab with covalent bonds between like atoms, where their signs can mislead. Hirshfeld's are on another scale, and are usually several times smaller. ", "in_order": [{"state": "the surface before the step", "is": "a minimum", "lengths_Å": {"P4–H71": 1.41}, "stiff_vibrations_per_cm": [2396], "bonded_neighbours_Å": {"P4": "H71 1.41, P5 2.23, Ga12 2.43, In14 2.59", "H71": "P4 1.41"}, "hirshfeld_charges_e": {"P4": -0.01, "H71": 0.0}, "gap_eV": {"r²SCAN+rVV10": 1.74, "HSE06-D3(BJ)": 2.24}, "band_edges_from_the_vacuum_eV": {"r²SCAN+rVV10": {"highest_filled": -5.09, "lowest_empty": -3.35}, "HSE06-D3(BJ)": {"highest_filled": -5.35, "lowest_empty": -3.11}}, "dipole_e_Å": -0.21}, {"state": "the arriving gas", "is": "a molecule of GaCl₃", "lengths_Å": {"Ga73–Cl74": 2.1}, "bonded_neighbours_Å": {"Ga73": "Cl75 2.10, Cl76 2.10, Cl74 2.10", "Cl74": "Ga73 2.10"}, "hirshfeld_charges_e": {"Ga73": 0.47, "Cl74": -0.16}, "homo_lumo_gap_eV": {"r²SCAN+rVV10": 5.63, "HSE06-D3(BJ)": 6.59}}, {"state": "the adsorbed complex", "is": "a minimum off the path, the lowest that was found with the gas whole, which may lie at another site", "energy_eV": -1.96, "lengths_Å": {"Ga73–Cl74": 2.22, "Ga73–P5": 2.37, "Cl74–In15": 3.4}, "stiff_vibrations_per_cm": [2402], "bonded_neighbours_Å": {"P5": "P4 2.22, Ga73 2.37, Ga13 2.39, Ga16 2.40", "In15": "P6 2.56, P7 2.58, P21 2.60, P24 2.61", "Ga73": "Cl75 2.14, Cl76 2.21, Cl74 2.22, P5 2.37", "Cl74": "Ga73 2.22"}, "hirshfeld_charges_e": {"P5": -0.08, "In15": 0.24, "Ga73": 0.3, "Cl74": -0.18}, "gap_eV": {"r²SCAN+rVV10": 1.76, "HSE06-D3(BJ)": 2.27}, "dipole_e_Å": -0.81, "other_bonds_since_the_reactants": "P5–Ga73 formed"}, {"state": "the surface after the step", "is": "a minimum", "lengths_Å": {"Ga73–P4": 2.38}, "bonded_neighbours_Å": {"P4": "P5 2.24, Ga73 2.38, Ga12 2.42, In14 2.61", "Ga73": "Cl75 2.14, Cl76 2.19, P4 2.38, P1 2.47"}, "hirshfeld_charges_e": {"P4": -0.11, "Ga73": 0.27}, "gap_eV": {"r²SCAN+rVV10": 1.72, "HSE06-D3(BJ)": 2.22}, "band_edges_from_the_vacuum_eV": {"r²SCAN+rVV10": {"highest_filled": -5.86, "lowest_empty": -4.14}, "HSE06-D3(BJ)": {"highest_filled": -6.14, "lowest_empty": -3.92}}, "dipole_e_Å": -0.75, "other_bonds_since_the_reactants": "P1–Ga73 formed"}, {"state": "the leaving gas", "is": "a molecule of HCl", "lengths_Å": {"Cl74–H71": 1.28}, "stiff_vibrations_per_cm": [2969], "bonded_neighbours_Å": {"H71": "Cl74 1.28", "Cl74": "H71 1.28"}, "hirshfeld_charges_e": {"H71": 0.11, "Cl74": -0.11}, "homo_lumo_gap_eV": {"r²SCAN+rVV10": 7.79, "HSE06-D3(BJ)": 8.3}}]}, "structures": {"about": "Positions in Å of the reacting groups and the atoms that hold them, with the vacuum along +z. The slab is periodic in its plane, so two bonded atoms may be printed a cell apart. The minima and saddles are r²SCAN+rVV10's.", "the surface before the step": "P1 3.86 2.17 15.51; P4 6.30 4.95 15.08; P5 4.79 6.58 15.27; Ga12 5.46 2.98 13.94; In14 8.46 5.97 14.08; H71 6.51 4.58 16.43", "the surface after the step": "P1 3.90 2.26 15.31; P4 6.25 4.87 15.19; P5 4.78 6.56 15.29; Ga12 5.54 3.09 13.72; In14 8.42 5.90 14.19; Ga73 5.55 3.29 16.82; Cl75 4.71 3.93 18.68; Cl76 7.08 1.72 16.85"}, "run_times": ["relaxations with the learned potential PET-MAD and D3(BJ) (72 atoms): 27 s on 8 vCPUs (Intel Xeon).", "search for the step's paths with the learned potential PET-MAD and D3(BJ) (76 atoms): 1,300 s on 16 vCPUs (Intel Xeon).", "r²SCAN+rVV10 relaxation in VASP, with the learned potential PET-MAD choosing the steps, 4 runs (72 to 76 atoms): 779 to 4,716 s each on 32 vCPUs (AMD EPYC).", "r²SCAN+rVV10 single point in VASP, after a rough start in RPBE, 4 runs (72 to 76 atoms): 497 to 539 s each on 32 vCPUs (AMD EPYC, Intel Xeon).", "r²SCAN+rVV10 relaxation of a molecule in VASP, with the learned potential PET-MAD choosing the steps, 2 runs (2 to 4 atoms): 69 to 259 s each on 8 vCPUs (AMD EPYC, Intel Xeon).", "r²SCAN+rVV10 single point of a molecule in VASP, after a rough start in RPBE, 2 runs (2 to 4 atoms): 98 to 207 s each on 8 vCPUs (AMD EPYC, Intel Xeon).", "r²SCAN+rVV10 search for saddles and their ends in VASP, with the learned potential PET-MAD choosing the steps (76 atoms): 59,716 s on 32 vCPUs (Intel Xeon).", "search for the lowest product with the learned potential PET-MAD and D3(BJ) (76 atoms): 136 s on 16 vCPUs (Intel Xeon).", "rev-vdW-DF2 single point of a molecule in VASP, after a rough start in RPBE, 2 runs (2 to 4 atoms): 39 to 100 s each on 8 vCPUs (AMD EPYC, Intel Xeon).", "RPBE single point of a molecule in VASP, after a rough start in RPBE, 2 runs (2 to 4 atoms): 15 to 39 s each on 8 vCPUs (AMD EPYC, Intel Xeon).", "HSE06-D3(BJ) single point of a molecule in VASP, after a rough start in RPBE, 2 runs (2 to 4 atoms): 24 to 54 s each on 8 vCPUs (AMD EPYC, Intel Xeon).", "rev-vdW-DF2 single point in VASP, after a rough start in RPBE (72 atoms): 609 s on 16 vCPUs (AMD EPYC).", "RPBE single point in VASP, after a rough start in RPBE (72 atoms): 419 s on 16 vCPUs (AMD EPYC).", "HSE06-D3(BJ) single point in VASP, after a rough start in RPBE, 3 runs (72 to 76 atoms): 1,536 to 3,477 s each on 32 vCPUs (AMD EPYC, Intel Xeon).", "rev-vdW-DF2 single point in VASP, after a rough start in RPBE, 2 runs (74 to 76 atoms): 444 to 447 s each on 32 vCPUs (AMD EPYC, Intel Xeon).", "RPBE single point in VASP, after a rough start in RPBE, 2 runs (74 to 76 atoms): 230 to 379 s each on 32 vCPUs (AMD EPYC).", "r²SCAN+rVV10 force constants by finite differences in VASP, 3 runs (72 to 76 atoms): 4,859 to 8,832 s each on 32 vCPUs (AMD EPYC, Intel Xeon).", "r²SCAN+rVV10 force constants by finite differences in VASP, 2 runs (2 to 4 atoms): 334 to 1,477 s each on 8 vCPUs (AMD EPYC)."]}